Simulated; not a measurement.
{"formula": "NaPaBrCl4", "space_group": "C2/m", "property": "orbital make-up of the electronic states", "method": {"name": "r²SCAN+rVV10, with Löwdin's projections of the states", "program": "our DFT code", "known_error": "In our tests on 61 crystals, our DFT code and VASP agreed within 0.05 eV on a centre and 1 point on a share nine times in ten, but another choice of orbitals often changes a share by 10 to 60% of itself, and typically moves a centre by 0.1 eV, or by 0.3 for an early metal's d and 0.7 for a metal's p."}, "notes": ["Our DFT code projects the states on free atoms' orbitals, made orthogonal by Löwdin's method, and our own script averages over energy, so counts and shares are approximate.", "A shell's centre is the mean energy of the middle 80% of its filled states, over all its element's atoms, and its marks are the means around their 10% and 90% points. Its count includes its share of the bonds, so a formally empty shell has one too.", "Energies are from the valence-band top, and states are counted down to −12 eV, or −17 for Pa 6d, Br 4p and Cl 3p. A shell may have gaps between its marks, so its centre is a mean and needn't be a level. Weight in a distant band can pull a mark far out, and the centre too.", "In reality the 5f states of Pa are much changed by spin–orbit coupling and by correlation, which are left out, so their figures are only a rough guide.", "The shares of the highest filled and the lowest empty state are means over any states that are degenerate with them. Those within 0.3 eV can differ, since a flatter band nearby can outweigh that state.", "The rest of the states lies in shells that aren't named, such as most elements' outer s, or in no orbital, as between the atoms. Most metals' empty p shells aren't projected on, so their neighbours' counts and shares take in part of that weight.", "The d shell of Pa is wide enough to take in part of the neighbours' states, so its weight in the filled states can be too high.", "These states are calculated without spin–orbit coupling, which would split Br 4p.", "The remaining notes are on the crystal's structure and ground state.", "Few compounds of Pa have been made, so a missing competing phase is likelier than usual.", "A partly filled 5f shell has several states in r²SCAN, and a calculation can end in one that is up to 0.1 eV per atom above the lowest, with another gap and another ranking of the magnetic orders.", "r²SCAN puts the filled 5f levels of protactinium too high and the empty ones too low, so the real gap may be much wider than r²SCAN's, as it was by 1.5 to 2 eV in our tests of three dioxides.", "With spin–orbit coupling a gap in r²SCAN+rVV10 is usually too narrow, so it needn't be nearer the real one than the gap without.", "r²SCAN+rVV10 can choose the wrong magnetic order, or give one to a crystal that really has none."], "caution": "The crystal's structure or ground state is in some doubt; see the notes after the results.", "values": {"filled_shells": {"Pa 6d": {"electrons_per_atom": 2.1, "centre_eV": null, "lower_mark_eV": null, "upper_mark_eV": -3.9}, "Pa 5f": {"electrons_per_atom": 1.8, "centre_eV": -1.5, "lower_mark_eV": -3.9, "upper_mark_eV": 0.0}, "Br 4p": {"electrons_per_atom": 5.2, "centre_eV": -3.71, "lower_mark_eV": -5.0, "upper_mark_eV": -2.8}, "Cl 3p": {"electrons_per_atom": 5.4, "centre_eV": -3.91, "lower_mark_eV": -5.0, "upper_mark_eV": -3.2}}, "shares_within_0.3_eV_of_the_valence_band_top_percent": {"Pa 5f": 99}, "shares_within_0.3_eV_of_the_conduction_band_bottom_percent": {"Pa 5f": 87, "Cl 3p": 4, "Pa 6d": 4, "Br 4p": 3, "the rest": 3}, "shares_of_the_highest_filled_state_percent": {"Pa 5f": 99}, "shares_of_the_lowest_empty_state_percent": {"Pa 5f": 85, "Pa 6d": 7, "Cl 3p": 3, "Br 4p": 1, "the rest": 3}}, "structure": {"cell": {"a": 12.119, "b": 8.846, "c": 9.034, "beta": 106.12}, "sites": [["Na", "4i", 0.118, 0, 0.3803], ["Pa", "4i", 0.3473, 0, 0.801], ["Br", "4i", 0.4046, 0, 0.1352], ["Cl", "4i", 0.1189, 0, 0.6947], ["Cl", "4i", 0.3512, 0, 0.5157], ["Cl", "8j", 0.1449, 0.2072, 0.1734]], "relaxed_in": "r²SCAN+rVV10", "starting_structure": "a calculated one from the Alexandria database"}, "ground_state": {"method": "r²SCAN+rVV10", "program": "our DFT code", "energy_above_hull_meV_per_atom": 78, "magnetic_order": "antiferromagnetic", "kind_of_order_is_decided_in_this_method": false}, "notes_on_the_results": {"notes": ["Part of Pa 6d lies far down, among the s bands, which pull its lower mark down to −16.1 eV, and can pull its centre too, which comes out at −6.44 eV, so neither is given as a value.", "The remaining notes are on the crystal's structure and ground state.", "The crystal's relaxation moved far from the starting structure.", "The ground state's moments on protactinium are the spins alone, without the orbital moments that spin–orbit coupling brings. The real moments on protactinium, and their order, may be quite different, or they may vanish.", "The magnetic order is undecided, since the lowest states are too close to rank with confidence.", "The gap depends on the order: in r²SCAN+rVV10 and on the same k-points, another state, with a net moment of 1.0 μB per formula unit, has a gap that is 0.20 eV narrower."]}, "run_times": {"this_property": ["Our DFT code, r²SCAN+rVV10 single point with density of states (14 atoms, 48 k-points, 448-point k-mesh for the density of states, spin-polarised): 4.1 min on 16 vCPUs (Intel Xeon)."]}}